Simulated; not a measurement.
{"formula": "Bi2WO6", "space_group": "Aea2", "property": "core-level binding energy in X-ray photoemission", "of": {"line": "Bi 4f7/2"}, "method": {"name": "HSE06 without the valence electrons' spin–orbit coupling, with a core electron taken out of one atom in a supercell of 72 atoms, and the valence electrons relaxed (ΔSCF)", "program": "dft", "known_error": "In our tests without moments, this calculation in HSE06 put 15 measured lines of elements past Ti too low by 0.4 to 2.8 eV, so only differences between one element's crystals should be set against measurements."}, "notes": ["The hole leaves the supercell charged. The DFT code adds 0.36 eV for its periodic images, with the electrons' permittivity of 5.5 to 5.7 that it gives in r²SCAN.", "Counted from the valence band's top, an energy tells as much of that top as of the atom's charge, and a spectrum that is counted from the Fermi level would lie higher.", "The energies are the calculation's own, with no measured line to set their scale. In the supercell, the DFT code's search for a lower state of the electrons was off. Satellites, vibrations and surfaces are left out."], "structure": {"cell": {"a": 5.497, "b": 16.555, "c": 5.518}, "sites": [["Bi", "8b", 0.0246, 0.1733, 0], ["W", "4a", 0, 0, 0.4634], ["O", "8b", 0.0776, 0.1071, 0.3889], ["O", "8b", 0.2342, 0.2495, 0.7132], ["O", "8b", 0.2433, 0.4794, 0.1707]], "relaxed_in": "r²SCAN", "starting_structure": "a calculated one from the Materials Project"}, "values": {"binding_energy_from_the_valence_band_top_eV": 155.17, "counted_from": "the valence band's top"}, "ground_state": {"method": "r²SCAN", "program": "dft", "energy_above_hull_meV_per_atom": 0, "magnetic_order": "none"}, "notes_on_the_results": {"notes": ["The same calculation in plain r²SCAN gives 156.93 eV. Part of that difference is the core's own, and alike in all of the element's crystals.", "The remaining notes are on the crystal's structure and ground state.", "Without spin–orbit coupling, a wide gap in r²SCAN of an oxide of Bi is typically within about 10% of the measured edge of absorption."]}, "run_times": {"this_property": ["HSE06 single point (18 atoms, 24 k-points): 32 s on 16 vCPUs (AMD EPYC).", "r²SCAN DFPT permittivity and Born charges with their ground state (18 atoms, 72 k-points, further k-points of its own for the field's response): 20 s on 16 vCPUs (AMD EPYC).", "pydefect, image-charge correction: 2 s on 4 vCPUs (AMD EPYC).", "HSE06 ΔSCF core-level binding energy from a ground state and a spin-polarised core-hole run (72 atoms, 6 k-points): 17 min on 32 vCPUs (AMD EPYC).", "r²SCAN single point (18 atoms, 24 k-points): 20 s on 4 vCPUs (AMD EPYC).", "r²SCAN ΔSCF core-level binding energy from a ground state and a spin-polarised core-hole run (72 atoms, 6 k-points): 90 s on 16 vCPUs (AMD EPYC).", "Together these used 9.7 vCPU-hours."]}}